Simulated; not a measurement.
{"formula": "PbSb4S7", "space_group": "P2_1/m", "property": "Mössbauer parameters", "of": {"nucleus": "121Sb"}, "method": {"name": "r²SCAN+rVV10", "program": "dft", "known_error": "In our tests its isomer shifts missed 16 measured ones by 0.5 mm/s on average, and its quadrupole couplings missed 83 measured ones of various elements, three of them Sb's, by 10% in the median."}, "notes": ["The parameters are for atoms at rest. Velocities are for the γ ray of 37.13 keV. The coupling is eQVzz, for the ground level's tabulated quadrupole moment Q of −543 mb (Stone, IAEA, INDC(NDS)-0833, 2021). A site's number counts its element's sites in the structure's order.", "The isomer shift is against InSb, from the density at the nucleus by a straight line that is fitted to the measured shifts of 16 sites. In our tests that line put InSb itself at +0.47 mm/s, and not at zero. How well it ranks similar crystals hasn't been tested.", "Spin–orbit coupling is left out, which can move the gradients at and beside Pb and Sb. In our tests it moved some heavy elements' by next to nothing, and Bi's in Bi₂Se₃ by over half.", "The remaining notes are on the crystal's structure and ground state.", "Without spin–orbit coupling, a narrow gap in r²SCAN+rVV10 of a compound of Sb, Te, Hg or Tl can be too wide as well as too narrow."], "values": {"sites": {"Sb1": {"isomer_shift_mm_per_s": -6.48, "quadrupole_coupling_mm_per_s": 9.26, "Vzz_1e21_V_per_m2": -21.1, "asymmetry": 0.04, "Vzz_axis": "at 13° to its shortest bond (to S)"}, "Sb2": {"isomer_shift_mm_per_s": -4.65, "quadrupole_coupling_mm_per_s": 10.92, "Vzz_1e21_V_per_m2": -24.9, "asymmetry": 0.01, "Vzz_axis": "at 34° to its shortest bond (to S)"}, "Sb3": {"isomer_shift_mm_per_s": -6.27, "quadrupole_coupling_mm_per_s": 7.31, "Vzz_1e21_V_per_m2": -16.7, "asymmetry": 0.36, "Vzz_axis": "at 38° to its shortest bond (to S)"}, "Sb4": {"isomer_shift_mm_per_s": -6.65, "quadrupole_coupling_mm_per_s": 8.3, "Vzz_1e21_V_per_m2": -18.9, "asymmetry": 0.13, "Vzz_axis": "at 18° to its shortest bond (to S)"}}, "mean_isomer_shift_mm_per_s": -6.01}, "structure": {"cell": {"a": 11.209, "b": 3.883, "c": 14.283, "beta": 104.93}, "sites": [["Pb", "2e", 0.1072, 0.25, 0.2756], ["Sb", "2e", 0.4255, 0.25, 0.8755], ["Sb", "2e", 0.5571, 0.25, 0.6221], ["Sb", "2e", 0.8262, 0.25, 0.0205], ["Sb", "2e", 0.8387, 0.25, 0.4599], ["S", "2e", 0.0127, 0.25, 0.6072], ["S", "2e", 0.0337, 0.25, 0.902], ["S", "2e", 0.2661, 0.25, 0.4628], ["S", "2e", 0.3912, 0.25, 0.0398], ["S", "2e", 0.5502, 0.25, 0.3187], ["S", "2e", 0.7293, 0.25, 0.7651], ["S", "2e", 0.7448, 0.25, 0.17]], "relaxed_in": "r²SCAN+rVV10", "starting_structure": "a guess, made by putting other elements into another crystal's structure, and relaxing or resizing it with learned potentials"}, "ground_state": {"method": "r²SCAN+rVV10", "program": "dft", "energy_above_hull_meV_per_atom": 9, "magnetic_order": "none"}, "notes_on_the_results": {"notes": ["By Löwdin's projections, Sb1's valence shell holds 1.88 s and 2.35 p electrons, of which the p orbital along the axis of Vzz holds 0.87 electrons, and the two across it 0.74 each on average; Sb2's valence shell holds 1.82 s and 2.45 p electrons, of which the p orbital along the axis of Vzz holds 0.96 electrons, and the two across it 0.75 each on average; Sb4's valence shell holds 1.88 s and 2.34 p electrons, of which the p orbital along the axis of Vzz holds 0.86 electrons, and the two across it 0.74 each on average. These counts move charge from anions to cations, so they compare only between sites with like neighbours, and to about 0.03 electron. In our tests such counts followed large changes of a gradient, but not always those of about 10%. In a few test crystals an s electron was worth about −19 mm/s of shift, and a p electron +1."]}, "run_times": {"this_property": ["r²SCAN+rVV10 single point with electric field gradients (24 atoms, 72 k-points): 8 s on 16 vCPUs (AMD EPYC).", "r²SCAN+rVV10 single point (24 atoms, 72 k-points): 45 s on 16 vCPUs (Intel Xeon).", "Together these used 14 vCPU-minutes."]}}